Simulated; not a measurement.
{"formula": "Sb2AsP", "space_group": "Pm", "property": "Mössbauer parameters", "of": {"nucleus": "121Sb"}, "method": {"name": "r²SCAN+rVV10", "program": "dft", "known_error": "In our tests its isomer shifts missed 16 measured ones by 0.5 mm/s on average, and its quadrupole couplings missed 83 measured ones of various elements, three of them Sb's, by 10% in the median."}, "notes": ["The parameters are for atoms at rest. Velocities are for the γ ray of 37.13 keV. The coupling is eQVzz, for the ground level's tabulated quadrupole moment Q of −543 mb (Stone, IAEA, INDC(NDS)-0833, 2021). A site's number counts its element's sites in the structure's order.", "The isomer shift is against InSb, from the density at the nucleus by a straight line that is fitted to the measured shifts of 16 sites. In our tests that line put InSb itself at +0.47 mm/s, and not at zero. How well it ranks similar crystals hasn't been tested.", "Spin–orbit coupling is left out, which can move the gradients at and beside Sb. In our tests it moved some heavy elements' by next to nothing, and Bi's in Bi₂Se₃ by over half."], "structure": {"cell": {"a": 4.253, "b": 3.992, "c": 5.839, "beta": 95.01}, "sites": [["Sb", "1a", 0, 0, 0], ["Sb", "1b", 0.4889, 0.5, 0.4875], ["As", "1a", 0.9237, 0, 0.5298], ["P", "1b", 0.407, 0.5, 0.0386]], "relaxed_in": "r²SCAN+rVV10", "starting_structure": "a calculated one from the Alexandria database"}, "values": {"sites": {"Sb1": {"isomer_shift_mm_per_s": -3.56, "quadrupole_coupling_mm_per_s": 4.21, "Vzz_1e21_V_per_m2": -9.6, "asymmetry": 0.41, "Vzz_axis": "at 61° to its shortest bond (to P)"}, "Sb2": {"isomer_shift_mm_per_s": -3.37, "quadrupole_coupling_mm_per_s": 3.98, "Vzz_1e21_V_per_m2": -9.09, "asymmetry": 0.39, "Vzz_axis": "at 61° to its shortest bond (to P)"}}, "mean_isomer_shift_mm_per_s": -3.47}, "ground_state": {"method": "r²SCAN+rVV10", "program": "dft", "energy_above_hull_meV_per_atom": 48, "magnetic_order": "none"}, "notes_on_the_results": {"notes": ["By Löwdin's projections, Sb1's valence shell holds 1.79 s and 2.85 p electrons, of which the p orbital along the axis of Vzz holds 1.03 electrons, and the two across it 0.91 each on average; Sb2's valence shell holds 1.78 s and 2.88 p electrons, of which the p orbital along the axis of Vzz holds 1.04 electrons, and the two across it 0.92 each on average. These counts move charge from anions to cations, so they compare only between sites with like neighbours, and to about 0.03 electron. In our tests an imbalance of under 0.2 electron followed the gradient poorly. In a few test crystals an s electron was worth about −19 mm/s of shift, and a p electron +1."]}, "run_times": {"this_property": ["r²SCAN+rVV10 single point with electric field gradients, 2 runs (4 atoms): 26 s (3,960 k-points) and 53 s (10,400 k-points) on 16 vCPUs (AMD EPYC).", "r²SCAN+rVV10 single point (4 atoms, 2,160 k-points): 19 s on 16 vCPUs (AMD EPYC).", "Together these used 26 vCPU-minutes."]}}